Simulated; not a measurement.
{"property": "binding of a point defect to a dislocation", "host": "GaSb", "host_structure": "zinc-blende", "dislocation": "30° Shockley partial", "burgers_vector": "1/6⟨112⟩, 2.50 Å long", "line": "⟨110⟩", "glide_plane": "{111}", "core": "Sb core", "form": "glide set, with its core atoms paired along the line", "defect": "P in place of Ga", "series": ["Substitutes for Ga, and its vacancy, at the 30° Shockley partial (Sb core) in GaSb, by defect", "P in place of Ga at the dislocations of GaSb, by dislocation"], "definition": "The defect's energy in the perfect crystal less that at its best place found at the core, each over the same cell without it, so that a positive value means attraction. The defect is defined by the atoms added and removed, and may take any shape. The main value has the Fermi level at the middle of each method's own gap, and on each side the charge that HSE06 makes stable there, among those found. The cores' own bands keep their filling. The guest has left its site and is bonded to Ga, as when it changes places with a neighbour, both at the core and in the perfect crystal. No start had the guest and that neighbour far apart, which may be lower still.", "cell": "A periodic cell of 576 atoms, 17.3 Å long along the line, has two straight dislocations of opposite sign, joined by a ribbon of intrinsic stacking fault. Each lies 21 Å from the nearest other, and the cell was strained to cancel its mean stress, except along the line. The two cores are chemically unlike, and can carry opposite charges, which shifts each one's electrostatic potential. One dislocation takes the defect.", "method": "Plane-wave PAW DFT in our DFT code, at 0 K, with no vibrations or spin–orbit coupling. Every run has a cutoff of 330 eV (the middle of its fade, and below the program's default for many elements), with our DFT code's larger frozen core for Sb, and Gaussian smearing of 0.01 eV. r²SCAN relaxed the structures, at its own lattice. The values in HSE06 and a dielectric-dependent r²SCAN hybrid (6.4% exact exchange, which is 1/ε∞ in r²SCAN) are single points on those. Each supercell's energy follows our DFT code's search for lower electronic states, magnetic ones included. The reference is a perfect supercell of 576 atoms with the same length along the line. Forces are under 0.02 eV/Å, at the k-point (¼, ¼, ¼). Charged cells have Kumagai and Oba's correction, with r²SCAN's static permittivity (a mean of 16.8), and the two cells are aligned by the potential at the atoms farthest from the cores. A charge counts only where our own test finds its carriers bound to the defect, and not spread through the cell or along a core. A carrier that only a hybrid's own relaxation would trap is missed.", "search": "At the core the learned potential PET-MAD made 68 relaxations, from unlike sites and from random leaps. At each charge of the main search another learned potential relaxed 48 starts. DFT relaxed 44 structures: the lowest of those and some sites picked for their strain or bonding, and at other charges its own lowest and some with a bond opened, and some in which the guest had changed places with a neighbour, on selected bonds only. The perfect crystal was searched likewise, with 17 in DFT, some from such a change of places.", "known_errors": "This kind of calculation missed its small check against measurements. In Si, r²SCAN binds neutral O 44% and neutral B 90% more strongly than measured, and neutral Au 53% more weakly, though measurements average over sites. A weaker check of sites, mostly against images of nitride alloys, passed with 9 of 10: in eight cases in GaN, AlN and diamond (four from one experiment) r²SCAN puts the solute on the observed side of the core, as its size alone would, and in GaN it picks the dislocation that gathers more Al, but not the one that gathers more Mg. Binding energies in other hosts, and the charge levels, are unchecked. In 15 repeats, a cell with 1.8 times the atoms changed r²SCAN's binding by 0.025 eV (3%) on average, and by up to 0.08 eV (20%) for a charged dopant in GaAs. In 5, a longer line changed it by 0.016 eV (1%) on average. In 29 random cases, two searches from different seeds, one twice as wide and neither with exchanges of atoms, gave main values within 0.05 eV in 25. For a vacancy and an interstitial in SiC they differed by 0.6 and 0.7 eV (19 and 66%). In 6 cases the energy at some charge differed by over 0.1 eV, so the other charges and the levels are less sure. On 67 bindings in 14 semiconductors, r²SCAN in VASP differed by 0.024 eV (2%) on average, and at most by 0.18 eV (43%), for Cu in InP. That leaves out five in which VASP ended in another spin state, and those in which it gave no value. In 58 tests of r²SCAN, PBEsol and RPBE on small cells, these settings gave forces within 0.5% of those at 600 eV with the default cores.", "doubts": ["Some of these results are doubtful; see the notes after them."], "charge": {"at_the_core": 0, "in_the_perfect_crystal": 1}, "binding_energy_eV": {"r²SCAN": 0.85, "HSE06": 0.89, "dielectric-dependent r²SCAN hybrid": 0.88}, "agreement": "All find attraction. They span 0.04 eV, or 5% of their mean size.", "by_charge": {"+2": {"r²SCAN at the core": "3 Ga + 1 Sb at 2.40–2.60 Å, 0.0 μB, but not stable while the clean core is neutral, so the core itself may hold these carriers", "r²SCAN in the perfect crystal": "3 Ga + 1 Sb at 2.47–2.60 Å, 0.0 μB, and metastable, as freeing carriers to a band gains 0.05 eV"}, "+1": {"r²SCAN at the core": "3 Ga + 1 Sb at 2.36–2.74 Å, 1.0 μB, and metastable, as freeing carriers to a band gains 0.44 eV", "r²SCAN in the perfect crystal": "3 Ga + 1 Sb at 2.41–2.78 Å, 1.0 μB"}, "0": {"r²SCAN at the core": "2 Ga + 2 Sb at 2.36–2.84 Å, 0.0 μB", "r²SCAN in the perfect crystal": "3 Ga + 1 Sb at 2.36–2.90 Å, 0.0 μB", "binding_eV": {"r²SCAN": 0.88, "HSE06": 0.92}}, "−1": {"r²SCAN at the core": "3 Sb at 2.55–2.68 Å, 1.0 μB, but not stable while the clean core is neutral, so the core itself may hold these carriers", "r²SCAN in the perfect crystal": "leaves electrons in a band"}, "−2": {"r²SCAN at the core": "3 Sb at 2.54–2.72 Å, 0.0 μB, but not stable while the clean core is neutral, so the core itself may hold these carriers", "r²SCAN in the perfect crystal": "leaves electrons in a band"}}, "charge_levels": {"about": "Transitions between the charges that count, in eV above the perfect crystal's valence edge, so with no shallow, hydrogen-like ones. HSE06 has only the charges that r²SCAN makes stable, or nearly so, in or near its gap, at the core or in the crystal. The core's are given only within the window in which the clean core stays neutral, as judged by the clean array's bands and by opening a bond to trap two carriers.", "r²SCAN": {"crystal's_gap": 0.42, "in_the_perfect_crystal": {"+1/0": 0.24}, "window": [0.09, 0.36], "at_the_core": "none found", "binding_eV_with_the_Fermi_level_at_the_window's_ends": [0.73, 0.88]}, "HSE06": {"crystal's_gap": 0.78, "in_the_perfect_crystal": {"+2/+1": 0.17, "+1/0": 0.43}, "window": [0.1, 0.65], "at_the_core": "none found", "binding_eV_with_the_Fermi_level_at_the_window's_ends": [0.53, 0.92]}}, "by_place": {"about": "r²SCAN's binding at each unlike place that it relaxed, with the charge 0 there and in the perfect crystal. In the crystal the guest has changed places with a neighbour, so a place where it has kept its site is omitted, unless that is the best. Where the guest has left its site, x and y are its own, and the volume is that site's.", "columns": ["x from the core's middle (Å)", "y", "the clean site's volume (% over the crystal's)", "nearest atoms", "binding (eV)"], "rows": [[-0.3, -1.2, 7.4, "2 Ga + 2 Sb at 2.36–2.84 Å", 0.88], [2.2, 2.4, 5.6, "3 Ga at 2.35–2.36 Å", 0.86], [-3.7, -1.0, 7.0, "3 Ga + 1 Sb at 2.43–2.60 Å", 0.56], [0.5, 6.4, 5.6, "3 Ga + 1 Sb at 2.42–2.71 Å", 0.54], [-2.0, 2.7, 7.0, "3 Ga + 1 Sb at 2.44–2.56 Å", 0.51], [1.7, 2.8, 7.4, "3 Ga + 1 Sb at 2.38–2.83 Å", 0.41], [1.5, -4.7, 0.0, "3 Ga + 1 Sb at 2.33–2.78 Å", 0.37], [-0.3, -1.2, 7.0, "2 Ga + 1 Sb at 2.39–2.61 Å", 0.32]]}, "structures_in_r²SCAN": {"about": "Of the main states. Atoms are given in Å from the guest, with z along the line, and at the core y normal to {111}. The crystal's nearest neighbours are 2.66 Å apart. A Löwdin charge depends on its basis, and suits only a comparison of the two places.", "clean_core": {"period_ang": 8.67, "in_8.67_ang_of_line": {"rings_of_3_4_5_or_7_atoms": {"5": 3}, "atoms_without_their_four_usual_neighbours": {"Sb bonded to 3 Ga and 1 Sb": 2}}, "shortest_and_longest_bonds_ang": {"Ga–Sb": [2.61, 2.76], "Sb–Sb": [2.93, 2.93]}, "least_and_greatest_bond_angle_deg": [92, 123]}, "at_the_core": {"ang_from_the_core's_middle": 1.3, "side": "the extra half-plane's (compressed)", "clean_site's_Voronoi_volume_percent_over_the_crystal's": 7.4, "clean_site's_neighbours": {"Sb": 4}, "electron's_potential_energy_at_the_clean_site_over_the_far_atoms'_eV": -0.22, "nearest_atoms": "2 Ga + 2 Sb at 2.36–2.84 Å", "ang_off_its_site": 3.07, "host_atoms_that_moved_over_0.3_bonds": 1, "Lowdin_charge_e": -0.19, "moment_added_to_the_cell_muB": 0.0, "shape": "The guest has left its site and is bonded to Ga, as when it changes places with a neighbour. The clean site is the one that it has left.", "atoms": ["P 0.00 0.00 0.00", "Ga -2.04 1.03 -0.56", "Ga 0.07 -2.27 -0.85", "Sb 0.10 -0.01 2.57", "Sb 2.02 0.90 -1.78", "Sb 3.73 0.22 0.48", "Ga 2.47 1.14 2.64", "Sb -3.55 0.27 1.47", "Sb 1.46 -3.46 1.01", "Ga 0.19 -2.59 3.17", "Sb -1.72 3.71 -0.32", "Sb -2.34 -3.32 -0.91", "Sb -3.12 0.24 -2.91", "Ga -2.11 1.17 3.54", "Ga -3.56 -2.40 1.28", "Ga 3.87 -2.45 0.72", "Sb 1.35 -3.07 -3.21", "Ga 0.83 4.59 0.02"]}, "in_the_perfect_crystal": {"nearest_atoms": "3 Ga + 1 Sb at 2.41–2.78 Å", "ang_off_its_site": 3.0, "host_atoms_that_moved_over_0.3_bonds": 1, "Lowdin_charge_e": -0.08, "moment_added_to_the_cell_muB": 1.0, "guest's_Hirshfeld_moment_muB": 0.26, "charge_correction_eV": 0.04, "shape": "The guest has left its site and is bonded to Ga, as when it changes places with a neighbour.", "atoms": ["P 0.00 0.00 0.00", "Ga 2.34 0.58 0.00", "Ga -1.17 0.58 -2.03", "Ga -1.17 0.58 2.03", "Sb 0.00 -2.78 0.00", "Sb -1.24 3.23 -2.16", "Sb -1.24 3.23 2.16", "Sb 2.49 3.23 0.00", "Sb -3.69 -0.33 -2.13", "Sb 3.69 -0.32 -2.13", "Sb -3.69 -0.33 2.13", "Sb 3.69 -0.32 2.14", "Sb 0.00 -0.32 -4.28", "Sb 0.00 -0.32 4.28", "Sb 1.32 -3.96 -2.29", "Sb -2.64 -3.96 0.00", "Sb 1.32 -3.96 2.29"]}}, "notes_on_the_results": {"doubts": ["Our DFT code warned of gap_may_close in HSE06 and the dielectric-dependent r²SCAN hybrid."]}, "run_times": ["r²SCAN relaxation of the host alone in the dipole's cell, with a search for lower electronic states, in our DFT code (576 atoms): 65 s on one H100.", "a search of a defect's sites and shapes, with the learned potential PET-MAD, 2 runs (576 atoms): 126 to 211 s each on 16 vCPUs (AMD EPYC, Intel Xeon).", "r²SCAN relaxation of the defect in the dipole's cell, with a search for lower electronic states, in our DFT code, 44 runs (576 atoms): 66 to 186 s each on one H100.", "relaxations with a learned potential, and not DFT, 10 runs (576 atoms): 2 to 16 s each on one shared H100.", "r²SCAN relaxation of the host after the guest has left, in the dipole's cell, with a search for lower electronic states, in our DFT code, 7 runs (576 atoms): 62 to 89 s each on one H100.", "HSE06 single point of the defect in the dipole's cell, with a search for lower electronic states, in our DFT code, 5 runs (576 atoms): 139 to 156 s each on one H100.", "HSE06 single point of the host alone in the dipole's cell, with a search for lower electronic states, in our DFT code (576 atoms): 136 s on one H100.", "r²SCAN relaxation of carriers that the clean core traps, in the dipole's cell, with a search for lower electronic states, in our DFT code, 2 runs (576 atoms): 65 to 72 s each on one H100.", "HSE06 single point of carriers that the clean core traps, in the dipole's cell, with a search for lower electronic states, in our DFT code (576 atoms): 144 s on one H100.", "dielectric-dependent r²SCAN hybrid single point of the defect in the dipole's cell, with a search for lower electronic states, in our DFT code (576 atoms): 180 s on one H100.", "dielectric-dependent r²SCAN hybrid single point of the host alone in the dipole's cell, with a search for lower electronic states, in our DFT code (576 atoms): 178 s on one H100.", "r²SCAN relaxation of the host alone in the perfect supercell, with a search for lower electronic states, in our DFT code (576 atoms): 57 s on one H100.", "r²SCAN relaxation of the defect in the perfect supercell, with a search for lower electronic states, in our DFT code, 17 runs (576 atoms): 61 to 175 s each on one H100.", "HSE06 single point of the defect in the perfect supercell, with a search for lower electronic states, in our DFT code, 3 runs (576 atoms): 148 to 156 s each on one H100.", "HSE06 single point of the host alone in the perfect supercell, with a search for lower electronic states, in our DFT code (576 atoms): 136 s on one H100.", "dielectric-dependent r²SCAN hybrid single point of the defect in the perfect supercell, with a search for lower electronic states, in our DFT code (576 atoms): 182 s on one H100.", "dielectric-dependent r²SCAN hybrid single point of the host alone in the perfect supercell, with a search for lower electronic states, in our DFT code (576 atoms): 161 s on one H100."]}